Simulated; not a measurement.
{"formula": "Ca4Ag5Ge3", "space_group": "Cm", "property": "relaxed structure and formation energy", "method": {"name": "r²SCAN", "program": "dft", "known_error": "On alloys and other crystals with few anions or none in our tests, it missed measured formation enthalpies by 0.05 eV per atom and volumes by 1.5% on average. Its competing phases and elements may have used any of our builds. Put on one zero, their energies agreed within 0.13 meV per atom in nine of ten, but about one magnetic run in fifty ended in another state."}, "notes": ["A learned potential took the relaxation's first steps, and DFT finished it. No distortion of lower symmetry was looked for, except any that an order of spins or orbitals brings, so the crystal may be unstable against one.", "The hull is built from a list of measured and predicted phases of these elements, in the same method. Most of those were relaxed by a learned potential and then loosely by DFT, which in a few left the potential's cell as it was.", "In our tests the cohesive energies of 22 transition metals missed by 0.4 eV per atom on average, and a compound carries its elements' errors in proportion.", "The states at the Fermi level are averaged over about 0.1 eV.", "A label such as Ca1 counts that element's sites, in the structure's order.", "The formation energy is relative to fcc Ca, fcc Ag and diamond Ge.", "Our list of phases has no other structure of this formula, so none was compared."], "structure": {"cell": {"a": 10.708, "b": 4.608, "c": 10.67, "beta": 94.97}, "sites": [["Ca", "2a", 0, 0, 0], ["Ca", "2a", 0.2085, 0, 0.2901], ["Ca", "2a", 0.4985, 0, 0.5037], ["Ca", "2a", 0.704, 0, 0.794], ["Ag", "2a", 0.2007, 0, 0.5856], ["Ag", "2a", 0.4125, 0, 0.7954], ["Ag", "2a", 0.4898, 0, 0.192], ["Ag", "2a", 0.7208, 0, 0.0874], ["Ag", "2a", 0.9139, 0, 0.3036], ["Ge", "2a", 0.2923, 0, 1.0017], ["Ge", "2a", 0.7985, 0, 0.5162], ["Ge", "2a", 0.9851, 0, 0.6991]], "relaxed_in": "r²SCAN", "before_relaxation": {"source": "a guess, made by putting other elements into another crystal's structure, and relaxing or resizing it with learned potentials", "space_group": "Cm", "cell": {"a": 10.727, "b": 4.587, "c": 10.749, "beta": 95.33}, "sites": [["Ca", "2a", 0, 0, 0], ["Ca", "2a", 0.2079, 0, 0.2893], ["Ca", "2a", 0.4979, 0, 0.5061], ["Ca", "2a", 0.7076, 0, 0.7928], ["Ag", "2a", 0.2009, 0, 0.5834], ["Ag", "2a", 0.4163, 0, 0.7972], ["Ag", "2a", 0.4877, 0, 0.1923], ["Ag", "2a", 0.7205, 0, 0.0847], ["Ag", "2a", 0.9126, 0, 0.3103], ["Ge", "2a", 0.2923, 0, 0.9999], ["Ge", "2a", 0.8002, 0, 0.5194], ["Ge", "2a", 0.9881, 0, 0.7008]]}}, "values": {"formation_energy_eV_per_atom": -0.458, "energy_above_hull_meV_per_atom": 14, "cohesive_energy_eV_per_atom": 3.32, "band_gap_eV": 0.0, "states_at_fermi_level_per_eV_per_atom": 0.31, "unenhanced_sommerfeld_coefficient_mJ_per_K2_per_mol_of_atoms": 0.72, "density_g_per_cm3": 5.81, "volume_Å3_per_atom": 21.85, "magnetic_order": "none", "dimensions_of_bonding": 3, "is_polar": true, "nearest_neighbours_Å": {"Ag–Ge": 2.62, "Ag–Ag": 2.75, "Ca–Ag": 3.09, "Ca–Ge": 3.12}, "neighbours": {"Ca1": "8 Ag at 3.09 to 3.44 Å, 4 Ge (1 at 3.13 and 3 at 3.20 Å) and 2 Ca at 3.66 and 3.70 Å", "Ca2": "9 Ag at 3.16 to 3.39 Å, 3 Ge (1 at 3.28 and 2 at 3.41 Å) and 2 Ca at 3.66 and 3.69 Å", "Ca3": "5 Ge (2 at 3.12, 2 at 3.16 and 1 at 3.20 Å), 7 Ag at 3.22 to 3.38 Å and 2 Ca at 3.64 and 3.69 Å", "Ca4": "6 Ag (2 at 3.12, 2 at 3.20 and 2 at 3.21 Å), 6 Ge at 3.21 to 3.38 Å and 2 Ca at 3.64 and 3.70 Å", "Ag1 and Ag2": "3 Ge at 2.65 to 2.70 Å, 1 Ag at 3.05 Å and 6 Ca at 3.12 to 3.38 Å", "Ag3": "3 Ag (2 at 2.75 and 1 at 2.80 Å), 1 Ge at 2.80 Å and 6 Ca at 3.09 to 3.39 Å", "Ag4": "2 Ge at 2.62 Å, 2 Ag at 2.80 and 2.96 Å and 6 Ca at 3.12 to 3.37 Å", "Ag5": "1 Ge at 2.67 Å, 3 Ag (2 at 2.75 and 1 at 2.96 Å) and 6 Ca at 3.17 to 3.44 Å", "Ge1": "4 Ag (2 at 2.62, 1 at 2.65 and 1 at 2.80 Å) and 6 Ca (1 at 3.13, 2 at 3.20 and 3 at 3.28 Å)", "Ge2 and Ge3": "3 Ag at 2.66 to 2.70 Å, 1 Ge at 2.67 Å and 6 Ca at 3.12 to 3.41 Å"}, "lowest_mixture_of_other_formulas": [{"formula": "CaAgGe", "space_group": "Pnma", "share_of_atoms": 0.409, "formation_energy_eV_per_atom": -0.531, "structure_is_from": "the Materials Project"}, {"formula": "Ca6Ag3Ge5", "space_group": "Cm", "share_of_atoms": 0.318, "formation_energy_eV_per_atom": -0.612, "structure_is_from": "the Materials Project"}, {"formula": "Ca2Ag7", "space_group": "Cmcm", "share_of_atoms": 0.273, "formation_energy_eV_per_atom": -0.218, "structure_is_from": "the Materials Project"}], "energy_above_that_mixture_meV_per_atom": 14}, "notes_on_the_results": {"notes": ["The relaxed crystal is itself among the listed phases, one built by analogy with a form of Ca₄Au₅Ge₃.", "No lower state came from starting with parallel spins."]}, "run_times": {"relaxation_and_ground_state": ["The learned potential PET-MAD, first guess at the structure, which DFT may not use (12 atoms): 11 s on 4 vCPUs (AMD EPYC).", "r²SCAN single point, 2 runs (12 atoms): 26 s (128 k-points, light settings) and 52 s (50 k-points, spin-polarised) on 4 vCPUs (AMD EPYC).", "r²SCAN single point, 3 runs (12 atoms): from 12 s (128 k-points, spin-polarised, light settings) to 27 s (384 k-points) on 16 vCPUs (AMD EPYC), summing to 52 s.", "r²SCAN relaxation (12 atoms, 160 k-points, 5 steps): 24 s on 16 vCPUs (AMD EPYC).", "r²SCAN single point with band energies (12 atoms, 180 k-points, bands at 233 k-points): 36 s on 16 vCPUs (AMD EPYC).", "Together these used 36 vCPU-minutes."]}}